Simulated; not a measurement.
{"formula": "CsYCdSe3", "space_group": "Cmcm", "property": "relaxed structure and ground state", "method": {"name": "rVV10", "program": "VASP 6.6.1", "in_general": "The crystal is relaxed with density functional theory in VASP, a plane-wave PAW code, using rVV10, a nonlocal van der Waals functional, with spin. DFT starts from a learned potential's guess (PET-MAD or PET-OMat) where that lies near the starting structure, and from the starting structure too where the guess goes far. A few collinear magnetic orders are tried wherever a moment survives, and the relaxation keeps the starting symmetry unless such an order lowers it. All this is at 0 K, for perfectly ordered crystals, without zero-point energy, spin–orbit coupling or a Hubbard U. VASP gives the energies, forces and stresses, and our own optimiser moves the atoms and the cell, with the stress corrected for the finite cutoff."}, "structure": {"cell": {"a": 4.303, "b": 15.857, "c": 11.209}, "sites": [["Cs", "4c", 0, 0.2568, 0.25], ["Y", "4a", 0, 0, 0], ["Cd", "4c", 0, 0.5442, 0.25], ["Se", "4c", 0, 0.9391, 0.25], ["Se", "8f", 0, 0.3771, 0.5427]], "relaxed_in": "rVV10", "starting_structure": "a measured one from the Crystallography Open Database", "before_relaxation": {"space_group": "Cmcm", "cell": {"a": 4.239, "b": 15.819, "c": 11.064}, "sites": [["Cs", "4c", 0, 0.2576, 0.25], ["Y", "4a", 0, 0, 0], ["Cd", "4c", 0, 0.5423, 0.25], ["Se", "4c", 0, 0.9408, 0.25], ["Se", "8f", 0, 0.3796, 0.5451]]}}, "values": {"volume_Å3_per_atom": 31.87, "density_g_per_cm3": 4.96, "formation_energy_eV_per_atom": -1.373, "band_gap_eV": 1.85, "least_direct_gap_eV": 1.85, "magnetic_order": "none"}, "measured": ["Measured at 153 K: a = 4.239 Å, b = 15.819 Å and c = 11.064 Å (Mitchell et al., Inorganic Chemistry, 2003; COD 4313788). The relaxed volume is 3.1% larger. In the measured cell, the relaxed fractional coordinates put every atom within 0.05 Å of its measured place."], "notes_on_the_results": {"notes": ["Relaxed CsYCdSe₃: space group Cmcm, 12 atoms in the primitive cell, 31.87 Å³ per atom, 4.96 g/cm³", "Neighbours: Cs has 8 Se (2 at 3.60, 2 at 3.79 and 4 at 3.81 Å). Y has 6 Se (4 at 2.94 and 2 at 2.96 Å) [YSe₆ octahedron, angles 86 to 94°]. Cd has 4 Se (2 at 2.64 and 2 at 2.72 Å) [CdSe₄ tetrahedron, angles 104 to 124°]. Se1 has 2 Cd at 2.72 Å, 2 Y at 2.96 Å and 2 Cs at 3.60 Å. Se2 has 1 Cd at 2.64 Å, 2 Y at 2.94 Å and 3 Cs (1 at 3.79 and 2 at 3.81 Å). The shortest Y–Cd distance is 3.60 Å and Cs–Cd 4.00 Å.", "Formation energy: −1.373 eV per atom, from bcc Cs (space group Im-3m), hcp Y (space group P6_3/mmc), hcp Cd (space group P6_3/mmc) and trigonal Se (space group P3_121).", "Magnetism: no moments survive from a start with parallel spins.", "Band gap (rVV10): 1.85 eV, direct, at Γ."]}, "run_times": {"this_calculation": ["VASP, rVV10 single point, 2 runs (12 atoms): 2.4 min (20 k-points, spin-polarised, light settings) and 5.5 min (81 k-points) on 16 vCPUs (Intel Xeon).", "The learned potential PET-OMat, finite-difference Hessian to precondition DFT's relaxation (12 atoms): 13 s on 4 vCPUs (Intel Xeon).", "VASP, rVV10 relaxation (12 atoms, 20 k-points, 4 steps): 4.5 min on 16 vCPUs (AMD EPYC).", "VASP, rVV10 single point with band energies (12 atoms, 24 k-points, bands at 53 k-points): 3.6 min on 16 vCPUs (AMD EPYC).", "Together these used 4.3 vCPU-hours."]}}